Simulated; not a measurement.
{"formula": "Co2FeSn", "space_group": "Fm-3m", "property": "Bader charges", "method": {"name": "r²SCAN, with Bader's analysis of the density", "program": "our DFT code", "known_error": "In our tests on over 100 crystals, our DFT code's and VASP's mean charges of an element differed by 0.01 e in the median, and by about 0.3 e at most, in perchlorates, where our DFT code's match a calculation with all the electrons."}, "notes": ["A Bader charge is not an oxidation state: in a salt it's usually smaller, and in an alloy it also counts how the atoms share the space.", "Our own script averages the atoms' charges, and gives any maximum of the density on a bond between two like atoms of a non-metal or metalloid to those atoms.", "Electrons between the atoms, as in an electride, count as an atom's unless the density has a maximum there.", "The values leave out spin–orbit coupling.", "The remaining notes are on the crystal's structure and ground state.", "r²SCAN puts the magnetic metals Cr, Fe and Co too low in energy beside many of their compounds, so one that has been made can seem unstable, most of all where that element is among its competing phases. r²SCAN puts grey tin, the reference for Sn, about 0.1 eV per atom too far below white tin, the metal (against the real difference in Mehl et al., arXiv:2010.07168). So a metal's formation energy can be about 0.1 eV too high for each Sn atom, as our fit to measured intermetallics also finds, with a wide scatter. That changes its energy above the hull only where elemental Sn is a competing phase.", "r²SCAN can give a metal moments that are too large, or that the real one lacks, and can choose the wrong order."], "values": {"mean_charges_e": {"Co": -0.29, "Fe": 0.38, "Sn": 0.2}, "mean_basin_volumes_Å3": {"Co": 12.6, "Fe": 11.5, "Sn": 16.2}}, "structure": {"cell": {"a": 5.961}, "sites": [["Co", "8c", 0.25, 0.25, 0.25], ["Fe", "4a", 0, 0, 0], ["Sn", "4b", 0.5, 0.5, 0.5]], "relaxed_in": "r²SCAN", "starting_structure": "a calculated one from the Alexandria database"}, "ground_state": {"method": "r²SCAN", "program": "our DFT code", "energy_above_hull_meV_per_atom": 59, "magnetic_order": "ferromagnetic"}, "run_times": {"this_property": ["Our DFT code, r²SCAN single point with Bader charges (4 atoms, 16×16×16 k-mesh, spin-polarised): 41 s on 4 vCPUs (AMD EPYC)."]}}